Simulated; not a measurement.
{"formula": "Ce3W2N6", "space_group": "I4/mmm", "property": "orbital make-up of the electronic states", "method": {"name": "r²SCAN, with Löwdin's projections of the states", "program": "our DFT code", "known_error": "In our tests on 61 crystals, our DFT code and VASP agreed within 0.05 eV on a centre and 1 point on a share nine times in ten, but another choice of orbitals often changes a share by 10 to 60% of itself, and typically moves a centre by 0.1 eV, or by 0.3 for an early metal's d and 0.7 for a metal's p."}, "notes": ["Our DFT code projects the states on free atoms' orbitals, made orthogonal by Löwdin's method, and our own script averages over energy, so counts and shares are approximate.", "A shell's centre is the mean energy of the middle 80% of its filled states, over all its element's atoms, and its marks are the means around their 10% and 90% points. Its count includes its share of the bonds, so a formally empty shell has one too.", "What a shell has below the lowest energy that is counted, as in the 2s bands of N, O and F, is left out, so its count can be short.", "Energies are from the Fermi level, and states are counted down to −12 eV. A shell may have gaps between its marks, so its centre is a mean and needn't be a level. Weight in a distant band can pull a mark far out, and the centre too.", "Densities of states are of both spins, and are converged to about 5%, except beside narrow peaks and in dips. Those at the Fermi level are averaged over about 0.1 eV, so beside a steep edge they take in its tail.", "The rest of the states lies in shells that aren't named, such as most elements' outer s, or in no orbital, as between the atoms. Most metals' empty p shells aren't projected on, so their neighbours' counts and shares take in part of that weight.", "The d shell of Ce is wide enough to take in part of the neighbours' states, so its weight in the filled states and at the Fermi level can be too high.", "These states are calculated without spin–orbit coupling, which would split Ce 4f and W 5d.", "The remaining notes are on the crystal's structure and ground state.", "r²SCAN leaves the 4f electron of trivalent Ce at the Fermi level, which can make an insulator a metal. A partly filled 4f shell has several states in r²SCAN, and a calculation can end in one that is up to 0.1 eV per atom above the lowest.", "r²SCAN can give a metal moments that are too large, or that the real one lacks, and can choose the wrong order."], "caution": "The crystal's structure or ground state is in some doubt; see the notes after the results.", "values": {"filled_shells": {"Ce 5d": {"electrons_per_atom": 1.5, "centre_eV": -4.11, "lower_mark_eV": -6.3, "upper_mark_eV": -0.8}, "Ce 4f": {"electrons_per_atom": 1.2, "centre_eV": -0.82, "lower_mark_eV": -3.7, "upper_mark_eV": -0.1}, "W 5d": {"electrons_per_atom": 3.7, "centre_eV": -4.82, "lower_mark_eV": -7.1, "upper_mark_eV": -0.6}, "N 2p": {"electrons_per_atom": 4.0, "centre_eV": -4.51, "lower_mark_eV": -6.8, "upper_mark_eV": -2.6}}, "states_at_the_fermi_level_per_eV_per_atom": 0.45, "mean_states_per_eV_per_atom_in_ranges_from_the_fermi_level": {"−1.5 to 0 eV": 0.35, "−0.3 to 0 eV": 0.59, "0 to 0.3 eV": 0.58, "0 to 1.5 eV": 2.0}, "shares_at_the_fermi_level_percent": {"Ce 4f": 52, "W 5d": 20, "Ce 5d": 14, "N 2p": 11, "the rest": 3}, "states_at_the_fermi_level_per_eV_per_atom_of_its_element": {"Ce 5d": 0.23, "Ce 4f": 0.85, "W 5d": 0.5, "N 2p": 0.089}}, "structure": {"cell": {"a": 3.971, "c": 19.449}, "sites": [["Ce", "2a", 0, 0, 0], ["Ce", "4e", 0, 0, 0.1818], ["W", "4e", 0, 0, 0.4025], ["N", "4e", 0, 0, 0.3012], ["N", "8g", 0, 0.5, 0.0873]], "relaxed_in": "r²SCAN", "starting_structure": "a calculated one, made by putting other elements into a structure from the Materials Project or the Crystallography Open Database and relaxing it with the learned potential PET-OMat"}, "ground_state": {"method": "r²SCAN", "program": "our DFT code", "energy_above_hull_meV_per_atom": 0, "magnetic_order": "antiferromagnetic"}, "notes_on_the_results": {"notes": ["Within 1.5 eV of the Fermi level the density of states, per eV and atom and averaged over about 0.1 eV, is highest (4.14) at +1.30 eV. Within 1.5 eV of the Fermi level it is lowest (0.098) at the lower end of that range.", "The remaining notes are on the crystal's structure and ground state.", "In its magnetic order, a distortion strains the crystal by up to 0.3% and shifts atoms by up to 0.04 Å, which is averaged out in the structure that is given.", "Spin–orbit coupling takes the ground state's density of states at the Fermi level from 0.45 to 0.54 per eV per atom."]}, "run_times": {"this_property": ["Our DFT code, r²SCAN single point with density of states (22 atoms, 405 k-points, 2,601-point k-mesh for the density of states, spin-polarised): 11 min on 16 vCPUs (Intel Xeon)."]}}